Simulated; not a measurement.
{"formula": "Ni3Sb", "space_group": "Fm-3m", "property": "optical response and colour of a metal", "method": {"name": "r²SCAN", "program": "dft", "known_error": "In our tests on 21 metals, its reflectance near 633 nm missed the measured one by 4 percentage points in the median, but by 19 to 28 in copper, TiN and AuAl₂, and in an earlier test by 38 in VN."}, "notes": ["The spectrum is that of independent particles, without local fields or spin–orbit coupling. The free electrons' damping isn't calculated, but taken as 0.1 eV. The transitions between bands are smeared by 0.1 eV, and their lifetimes, which would smooth peaks and dips, are left out.", "A reflectance is a flat surface's at normal incidence, and the colour is that of its mirror reflection in daylight. They and ε are means over polarisations. The film is free-standing and has that mean ε, and the sunlight is AM1.5G. The sphere is far smaller than the wavelength, and a value for a range is a mean over photon energy. The dip is the lowest clear local minimum from 390 to 750 nm, and its place is only rough.", "The lowest plasmon is taken as the first energy at which ε₁ rises through zero with an ε₂ under 2, or under 5 if that zero is sharp. The strongest peak of energy loss can lie far higher. Over 8 eV ε₁ often grazes zero, so the plasmon can be many eV wide, and another zero could have counted. Its energy hasn't been tested against measurement.", "The remaining notes are on the crystal's structure and ground state.", "A real form can lie above another if it is made at high pressure or temperature. DFT can also misrank two forms, as r²SCAN puts rutile above anatase, and hcp Co above bcc."], "caution": "The crystal's structure or ground state is in some doubt; see the notes after the results.", "structure": {"cell": {"a": 5.865}, "sites": [["Ni", "4a", 0, 0, 0], ["Ni", "8c", 0.25, 0.25, 0.25], ["Sb", "4b", 0.5, 0.5, 0.5]], "relaxed_in": "r²SCAN", "starting_structure": "a calculated one from the Materials Project"}, "values": {"unscreened_plasma_energy_of_free_electrons_eV": 6.48, "lowest_plasmon_eV": 20.04, "interband_onset_eV": null, "reflectance_percent": {"450 nm": 39, "550 nm": 36, "633 nm": 45, "650 nm": 48}, "permittivity_at_633_nm": {"ε1": -2.0, "ε2": 8.1}, "dip_in_reflectance": {"wavelength_nm": 510, "reflectance_percent": 35}, "interband_ε2": {"0.5 eV": 8.0, "0.75 eV": 11, "1 eV": 14, "1.25 eV": 13, "1.5 eV": 10, "2 eV": 7.5, "3 eV": 9.8, "5 eV": 8.0}, "plasmonic_quality_−ε1/ε2_at_633_nm": 0.25, "colour_CIELAB": {"L*": 68, "a*": 7, "b*": 0, "C*": 7}, "sunlight_absorbed_by_an_opaque_piece_percent": 41, "daylight_through_a_10_nm_film_percent": 46, "absorption_of_a_small_sphere_in_water_um2_per_um3": {"400 to 700 nm": 22, "700 to 1350 nm": 8.2}, "mean_interband_ε2_from_800_to_2500_nm": 12}, "ground_state": {"method": "r²SCAN", "program": "dft", "energy_above_hull_meV_per_atom": 68, "magnetic_order": "none"}, "notes_on_the_results": {"notes": ["The mean ε₁ first rises through zero at 2.11 eV, but with an ε₂ of 8.1 that is too damped to count as a plasmon. The lowest zero that is sharp, or has little loss, is the plasmon at 20.04 eV.", "Up to 8 eV, the mean ε₂ of the transitions between bands has 5 peaks, of which the lowest in energy and the most prominent are 14 at 1.0 eV, 11 at 2.8 eV, 12 at 3.8 eV and 12 at 7.5 eV. It is already over 1 at 0.3 eV, the lowest energy that is looked at, so no onset is given. A clear window, in which it stays under 1 just above the plasmon, is looked for only where the plasmon lies under 5 eV.", "Between 0.5 and 5 eV, a small sphere of it in water absorbs with its most prominent peak at 4.17 eV, where its cross-section for each volume is 52 μm² per μm³ and ε is −0.19 + 6.9i. The sphere's plasmon needs ε₁ near −3.5 and a small ε₂.", "The remaining notes are on the crystal's structure and ground state.", "Another structure of this formula, one built by analogy with a form of Pt₃Sb, in space group I4/mmm, lies 48 meV per atom below the crystal."]}, "run_times": {"this_property": ["r²SCAN single point with independent-particle optics (4 atoms, 11×11×11 k-mesh, 32 empty bands): 57 s on 4 vCPUs (AMD EPYC)."]}}